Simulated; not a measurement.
{"formula": "MnPtAl", "space_group": "P6_3/mmc", "property": "magnetocrystalline anisotropy and orbital moments", "method": {"name": "r²SCAN with spin–orbit coupling, in the projected form, by second variation, summed by tetrahedra", "program": "dft", "known_error": "On 20 ferromagnetic metals in our tests, given their measured structures and orders, it had the measured easy direction for 16 and the anisotropy constant within a factor of two for 10, but another order can reverse its sign. r²SCAN has no unique form for spins that can tilt. On 60 random magnets with small cells, in the DFT code but with smearing, older PAW data and coarser k-meshes, the spin–orbit part in its multicollinear form, which we trust less, differed from the projected form's by a median of 21%, and had the other sign for 6. In the projected form, second variation came within 10% of self-consistent runs for 56 of the 58 of those that had both."}, "notes": ["The anisotropy field is 2K/M, the magnetic hardness is √(K/μ₀M²), and the bound on the energy product is for a coercivity as large as that field.", "With so heavy an element, second variation can be a third off a self-consistent result.", "The anisotropy is for 0 K, and includes the dipolar energy. We haven't tested the orbital moments against measurements.", "The remaining notes are on the crystal's structure and ground state.", "r²SCAN can give a metal moments that are too large, or that the real one lacks, and can choose the wrong order.", "r²SCAN's large moments on Mn made several metals' volumes over 5% too large in our tests."], "values": {"anisotropy_constant_MJ_per_m3": 1.03, "anisotropy_energy_meV_per_magnetic_atom": 0.29, "easy_axis": "c", "direction_is_clear_of_the_k_point_error": true, "anisotropy_field_T": 2.5, "magnetic_hardness_parameter": 1.1, "bound_on_the_energy_product_kJ_per_m3": 214, "spin_magnetisation_T": 1.04, "orbital_moments_μB": {"spins along c": {"Mn": 0.025, "Pt": 0.037, "Al": -0.002}, "spins along a": {"Mn": 0.004, "Pt": 0.033, "Al": -0.002}}}, "structure": {"cell": {"a": 4.328, "c": 5.506}, "sites": [["Mn", "2a", 0, 0, 0], ["Pt", "2c", "1/3", "2/3", 0.25], ["Al", "2d", "1/3", "2/3", 0.75]], "relaxed_in": "r²SCAN", "starting_structure": "a calculated one from the Materials Project"}, "measured": ["The measured direction of the moments is in the basal plane, below 300 K, by neutron diffraction (Brück et al., Journal of Magnetism and Magnetic Materials, 1996).", "A measured direction is that of the real order, which may not be the calculated one, and can change with temperature."], "ground_state": {"method": "r²SCAN", "program": "dft", "energy_above_hull_meV_per_atom": 0, "magnetic_order": "ferromagnetic"}, "notes_on_the_results": {"notes": ["Spin–orbit coupling is added to the collinear state by second variation. In r²SCAN the spin moments within atomic spheres are Mn 3.95, Pt 0.13, Al −0.07 μB.", "The easy axis is c. Spins at right angles to it, along a, cost 0.287 meV per magnetic atom more, so K = 1.03 MJ/m³, to within about 0.11 from the k-points and how they are summed.", "In meV per magnetic atom, the energy along a less that along c is made of +0.205 from spin–orbit coupling in second variation with smearing, −0.004 from removing the smearing and +0.087 from the dipolar fields between the atoms (without a sample's shape). Half the change in each element's spin–orbit energy is Mn +0.102, Pt +0.007, Al −0.001. That splits what two elements cause together equally between them, and would add up to the first part if second order were exact. Here the shares add up to +0.108, which is far from it, so they are at best a rough guide to which element causes the anisotropy.", "Orbital moments are means over a site's atoms, projected on orthogonalised (Löwdin) atomic orbitals, in second variation, and positive where parallel to the atom's spin.", "The dipolar part is summed over the spin density of the run without spin–orbit coupling. It leaves out each atom's field on itself, taking an atom to be all the points that lie nearest to it. With touching spheres as the atoms, it would be +0.086 meV per magnetic atom, in place of +0.087.", "In its projected form, r²SCAN sees the spin density only along the direction that is being tested, so a tilt of the spins away from that direction has no exchange field.", "The finest k-mesh has 15,309 points. The directions' energies are summed on it by tetrahedra, which have no smearing but converge more slowly with the k-mesh. The density, the spin and orbital moments and the elements' shares have a Gaussian smearing of 0.1 eV. The PAW data and the cutoff, of 627 eV, are the defaults of the DFT code."]}, "run_times": {"this_property": ["r²SCAN single point (6 atoms, 567 k-points, spin-polarised): 27 s on 4 vCPUs (Intel Xeon).", "NumPy and SciPy, dipolar sum over the spin density: 6 s on 4 vCPUs (Intel Xeon).", "r²SCAN single point with force-theorem magnetic anisotropy, continued from the converged state, 2 runs (6 atoms, 567 k-points, spin-polarised): 3.3 min (4,536-point k-mesh for the non-self-consistent bands) and 5.3 min (15,309-point k-mesh for the non-self-consistent bands) on 4 vCPUs (Intel Xeon).", "Together these used 37 vCPU-minutes."]}}